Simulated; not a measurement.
{"formula": "Sc6Ni5Ir", "space_group": "Cmmm", "property": "optical response and colour of a metal", "method": {"name": "r²SCAN", "program": "dft", "known_error": "In our tests on 21 metals, its reflectance near 633 nm missed the measured one by 4 percentage points in the median, but by 19 to 28 in copper, TiN and AuAl₂, and in an earlier test by 38 in VN."}, "notes": ["The spectrum is that of independent particles, without local fields or spin–orbit coupling. The free electrons' damping isn't calculated, but taken as 0.1 eV. The transitions between bands are smeared by 0.1 eV, and their lifetimes, which would smooth peaks and dips, are left out.", "A reflectance is a flat surface's at normal incidence, and the colour is that of its mirror reflection in daylight. They and ε are means over polarisations. The film is free-standing and has that mean ε, and the sunlight is AM1.5G. The sphere is far smaller than the wavelength, and a value for a range is a mean over photon energy. The dip is the lowest clear local minimum from 390 to 750 nm, and its place is only rough.", "The lowest plasmon is taken as the first energy at which ε₁ rises through zero with an ε₂ under 2, or under 5 if that zero is sharp. The strongest peak of energy loss can lie far higher. Over 8 eV ε₁ often grazes zero, so the plasmon can be many eV wide, and another zero could have counted. Its energy hasn't been tested against measurement."], "values": {"unscreened_plasma_energy_of_free_electrons_eV": 5.42, "least_unscreened_plasma_energy_over_polarisations_eV": 5.31, "polarisation_of_plasmon_and_onset": "none, as they are those of the mean ε", "lowest_plasmon_eV": 13.38, "interband_onset_eV": null, "reflectance_percent": {"450 nm": 36, "550 nm": 32, "633 nm": 42, "650 nm": 45}, "permittivity_at_633_nm": {"ε1": -1.5, "ε2": 7.0}, "dip_in_reflectance": {"wavelength_nm": 530, "reflectance_percent": 31}, "interband_ε2": {"0.5 eV": 49, "0.75 eV": 26, "1 eV": 15, "1.25 eV": 9.4, "1.5 eV": 8.0, "2 eV": 6.6, "3 eV": 10, "5 eV": 10}, "plasmonic_quality_−ε1/ε2_at_633_nm": 0.22, "colour_CIELAB": {"L*": 65, "a*": 9, "b*": -2, "C*": 9}, "sunlight_absorbed_by_an_opaque_piece_percent": 41, "daylight_through_a_10_nm_film_percent": 50, "width_of_hyperbolic_range_eV": 0.0, "absorption_of_a_small_sphere_in_water_um2_per_um3": {"400 to 700 nm": 20, "700 to 1350 nm": 8.5}, "mean_interband_ε2_from_800_to_2500_nm": 18}, "structure": {"cell": {"a": 4.475, "b": 13.419, "c": 6.31}, "sites": [["Sc", "4k", 0, 0, 0.2476], ["Sc", "8n", 0, 0.3323, 0.2488], ["Ni", "2b", 0.5, 0, 0], ["Ni", "4i", 0, 0.1656, 0], ["Ni", "4j", 0, 0.1662, 0.5], ["Ir", "2c", 0.5, 0, 0.5]], "relaxed_in": "r²SCAN", "starting_structure": "a calculated one from the Alexandria database"}, "ground_state": {"method": "r²SCAN", "program": "dft", "energy_above_hull_meV_per_atom": 5, "magnetic_order": "none"}, "notes_on_the_results": {"notes": ["The free electrons' plasma energy is 5.42 eV (5.5 along a, 5.3 along b and 5.5 along c). The mean ε₁ first rises through zero at 2.07 eV, but with an ε₂ of 7.0 that is too damped to count as a plasmon. The lowest zero that is sharp, or has little loss, is the plasmon at 13.38 eV.", "Up to 8 eV, the mean ε₂ of the transitions between bands has a local peak of 15 at 3.8 eV. It is already over 1 at 0.3 eV, the lowest energy that is looked at, so no onset is given. A clear window, in which it stays under 1 just above the plasmon, is looked for only where the plasmon lies under 5 eV.", "At 633 nm, depending on the polarisation, it reflects 41% along a, 40% along b and 44% along c, a contrast of 4 points.", "Between 0.5 and 5 eV, a small sphere of it in water absorbs with its most prominent peak at 1.90 eV, where its cross-section for each volume is 28 μm² per μm³ and ε is −2.3 + 7.0i for the polarisation that absorbs most. By 5 eV that cross-section has risen further, to 51. The sphere's plasmon needs ε₁ near −3.5 and a small ε₂.", "From 4.12 eV to 4.46 eV, ε₁ is negative for one polarisation and positive for another, and that is the widest of several such stretches. But to count as hyperbolic it has to be larger in size than ε₂ in both, and no such range is 0.05 eV wide. Within that stretch it comes nearest at 4.40 eV, where ε is −0.64 + 13i along a, 0.59 + 13i along b and −0.20 + 13i along c."]}, "run_times": {"this_property": ["r²SCAN single point with independent-particle optics (12 atoms, 320 k-points, 80-point k-mesh for the optics, 208 bands, k·p interpolation between the k-points): 2.5 min on 4 vCPUs (AMD EPYC)."]}}